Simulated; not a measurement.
{"formula": "Al2SbP", "space_group": "I-42d", "property": "effective masses", "method": {"name": "r²SCAN+rVV10 without spin–orbit coupling or phonons, as the bare bands' conductivity masses, averaged over each edge's carriers at 300 K", "program": "The DFT code and BoltzTraP2 26.3.1", "known_error": "In our tests against HSE06 with spin–orbit coupling, r²SCAN's mean masses were 8% off for the electrons of 12 semiconductors and 13% off for the holes of nine, which were mostly too light."}, "notes": ["A carrier's mass is the harmonic mean over directions.", "The distance to the next band is the least at one k-point, among the states within 0.1 eV of the edge.", "Spin–orbit coupling on its heavy atoms can change the masses markedly.", "The remaining notes are on the crystal's structure and ground state.", "The gap in r²SCAN+rVV10 is typically 20 to 30% too narrow, by our tests."], "structure": {"cell": {"a": 5.815, "c": 11.538}, "sites": [["Al", "8d", 0.288, 0.25, 0.125], ["Sb", "4a", 0, 0, 0], ["P", "4b", 0, 0, 0.5]], "relaxed_in": "r²SCAN+rVV10", "starting_structure": "a calculated one from the Alexandria database"}, "values": {"electron_mass_mₑ": 0.36, "electron_masses_by_direction_mₑ": {"in the ab plane": 0.29, "along c": 0.62}, "electron_density_of_states_mass_mₑ": 0.57, "effective_density_of_conduction_states_at_300_K_per_cm3": 1.1e+19, "conduction_bottom_at": "Γ", "distance_to_the_next_conduction_band_eV": 0.0, "hole_mass_mₑ": 0.59, "hole_masses_by_direction_mₑ": {"in the ab plane": 0.66, "along c": 0.49}, "hole_density_of_states_mass_mₑ": 0.8, "effective_density_of_valence_states_at_300_K_per_cm3": 1.8e+19, "valence_top_at": "Γ", "distance_to_the_next_valence_band_eV": 0.03}, "ground_state": {"method": "r²SCAN+rVV10", "program": "dft", "energy_above_hull_meV_per_atom": 36, "magnetic_order": "none"}, "run_times": {"this_property": ["r²SCAN+rVV10 single point with band energies (8 atoms, 75 k-points, bands at 30 k-points): 40 s on 4 vCPUs (Intel Xeon).", "r²SCAN+rVV10 single point with band energies, 5 runs (8 atoms, 75 k-points): from 8 s (bands at 253 k-points) to 16 s (bands at 320 k-points) on 16 vCPUs (AMD EPYC), summing to 56 s.", "BoltzTraP2, band interpolation and Boltzmann transport (8 atoms, 5 bands, 656 irreducible k-points): 14 s on 4 vCPUs (Intel Xeon).", "Together these used 19 vCPU-minutes."]}}